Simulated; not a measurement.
{"formula": "Al3O3N", "space_group": "Pnma", "property": "phonon spectrum", "method": {"name": "harmonic phonons by finite displacements in r²SCAN", "program": "The DFT code for the forces and phonopy 4.13 for the interpolation, with our own scripts for the force constants and sums", "known_error": "In our tests of r²SCAN on insulators without moments, the highest optical frequency at Γ, without any longitudinal shift, was typically 1.3% from the measured one (91 crystals) and the entropy at 298 K 1.2% (62), with nine in ten within about 6 and 4%, but one soft polar mode was 30% too low."}, "notes": ["The force constants are from frozen waves at 8 distinct wavevectors, on a superlattice that is at least 11 Å across.", "The LO–TO splitting is from Born charges and ε∞ found by perturbation theory with r²SCAN.", "The optical frequencies at Γ are without the shift of the longitudinal modes.", "The sums over the modes are given whether or not the crystal survives to each temperature, and leave out anharmonicity and thermal expansion.", "An instability between the calculated wavevectors could be missed, as could a weak one to a uniform strain.", "The Debye temperature is that of a Debye spectrum with the same mean frequency, and can lie far from the usual one, which rests on the sound waves.", "The dispersion's lines are in the reciprocal axes of the conventional cell, and run from Γ up to the wave that doubles the primitive cell. A point with * is interpolated, which is least sure for the lowest branches, and can make a real mode imaginary. At ζ = 0 the longitudinal modes have their shift for that direction.", "Wavevectors q are in the reciprocal axes of the conventional cell.", "The remaining notes are on the crystal's structure and ground state.", "The gap in r²SCAN is typically 20 to 30% too narrow, by our tests."], "structure": {"cell": {"a": 5.66, "b": 5.613, "c": 7.995}, "sites": [["Al", "4a", 0, 0, 0], ["Al", "4c", 0.007, 0.25, 0.3822], ["Al", "4c", 0.2499, 0.25, 0.7429], ["O", "4c", 0.2405, 0.25, 0.9876], ["O", "8d", 0.0017, 0.0134, 0.7539], ["N", "4c", 0.2729, 0.25, 0.5083]], "relaxed_in": "r²SCAN", "starting_structure": "a calculated one from the Alexandria database"}, "values": {"has_imaginary_modes": false, "highest_frequency_cm-1": 994, "optical_frequencies_at_gamma_cm-1": [228, 237, 243, 248, 248, 255, 265, 310, 313, 322, 325, 335, 337, 338, 341, 342, 344, 348, 353, 368, 371, 373, 375, 382, 382, 384, 385, 387, 403, 404, 405, 411, 435, 439, 452, 452, 458, 464, 468, 471, 481, 489, 493, 517, 526, 528, 535, 537, 539, 543, 562, 593, 598, 604, 606, 610, 612, 613, 616, 617, 635, 640, 642, 659, 685, 691, 696, 701, 711, 712, 719, 721, 723, 726, 731, 767, 792, 880, 887, 906, 926], "highest_longitudinal_frequency_at_gamma_cm-1": 994, "frequencies_at_zone_boundary_cm-1": {"q = (0, 0, 1/2)": [144, 144, 146, 146, 198, 198, 248, 248, 266, 266, 281, 281, 313, 313, 334, 334, 342, 342, 348, 348, 357, 357, 360, 360, 367, 367, 396, 396, 402, 402, 405, 405, 419, 419, 420, 420, 454, 454, 460, 460, 477, 477, 483, 483, 516, 516, 527, 527, 533, 533, 545, 545, 561, 561, 583, 583, 591, 591, 601, 601, 612, 612, 618, 618, 658, 658, 675, 675, 696, 696, 704, 704, 725, 725, 728, 728, 756, 756, 814, 814, 897, 897, 940, 940], "q = (1/2, 0, 0)": [148, 148, 207, 207, 246, 246, 261, 261, 264, 264, 290, 290, 308, 308, 310, 310, 330, 330, 349, 349, 366, 366, 391, 391, 408, 408, 414, 414, 419, 419, 421, 421, 436, 436, 441, 441, 450, 450, 457, 457, 464, 464, 468, 468, 479, 479, 515, 515, 522, 522, 537, 537, 565, 565, 581, 581, 591, 591, 610, 610, 614, 614, 616, 616, 633, 633, 666, 666, 693, 693, 696, 696, 715, 715, 715, 715, 773, 773, 812, 812, 904, 904, 957, 957], "q = (0, 1/2, 0)": [153, 153, 205, 205, 244, 244, 259, 259, 269, 269, 300, 300, 305, 305, 307, 307, 346, 346, 351, 351, 357, 357, 376, 376, 405, 405, 407, 407, 413, 413, 425, 425, 427, 427, 436, 436, 446, 446, 470, 470, 473, 473, 481, 481, 491, 491, 509, 509, 527, 527, 549, 549, 556, 556, 581, 581, 586, 586, 601, 601, 608, 608, 612, 612, 647, 647, 665, 665, 682, 682, 686, 686, 720, 720, 743, 743, 786, 786, 855, 855, 891, 891, 906, 906], "q = (0, 1/2, 1/2)": [167, 167, 177, 177, 224, 224, 225, 225, 256, 256, 307, 307, 311, 311, 333, 333, 359, 359, 362, 362, 374, 374, 390, 390, 403, 403, 403, 403, 415, 415, 418, 418, 426, 426, 444, 444, 451, 451, 464, 464, 473, 473, 487, 487, 492, 492, 508, 508, 512, 512, 518, 518, 561, 561, 576, 576, 591, 591, 599, 599, 600, 600, 622, 622, 652, 652, 652, 652, 691, 691, 704, 704, 711, 711, 719, 719, 819, 819, 819, 819, 906, 906, 913, 913], "q = (1/2, 0, 1/2)": [174, 174, 180, 180, 214, 214, 220, 220, 244, 244, 311, 311, 312, 312, 344, 344, 362, 362, 363, 363, 386, 386, 391, 391, 404, 404, 406, 406, 420, 420, 423, 423, 426, 426, 437, 437, 441, 441, 464, 464, 468, 468, 472, 472, 479, 479, 483, 483, 516, 516, 552, 552, 561, 561, 591, 591, 594, 594, 595, 595, 610, 610, 615, 615, 618, 618, 659, 659, 695, 695, 700, 700, 717, 717, 727, 727, 773, 773, 806, 806, 933, 933, 937, 937], "q = (1/2, 1/2, 0)": [231, 231, 231, 231, 249, 249, 249, 249, 307, 307, 307, 307, 324, 324, 324, 324, 351, 351, 351, 351, 376, 376, 376, 376, 391, 391, 391, 391, 400, 400, 400, 400, 444, 444, 444, 444, 464, 464, 464, 464, 480, 480, 480, 480, 499, 499, 499, 499, 526, 526, 526, 526, 546, 546, 546, 546, 607, 607, 607, 607, 613, 613, 613, 613, 656, 656, 656, 656, 708, 708, 708, 708, 731, 731, 731, 731, 781, 781, 781, 781, 915, 915, 915, 915], "q = (1/2, 1/2, 1/2)": [238, 238, 238, 238, 258, 258, 258, 258, 286, 286, 286, 286, 308, 308, 308, 308, 352, 352, 352, 352, 403, 403, 403, 403, 415, 415, 415, 415, 419, 419, 419, 419, 428, 428, 428, 428, 446, 446, 446, 446, 471, 471, 471, 471, 496, 496, 496, 496, 516, 516, 516, 516, 557, 557, 557, 557, 602, 602, 602, 602, 616, 616, 616, 616, 654, 654, 654, 654, 695, 695, 695, 695, 746, 746, 746, 746, 782, 782, 782, 782, 916, 916, 916, 916]}, "dispersion_cm-1": {"(ζ, 0, 0)": {"ζ = 0": [0, 0, 0, 228, 237, 243, 248, 248, 255, 266, 310, 313, 322, 325, 335, 337, 338, 341, 342, 344, 348, 354, 370, 371, 373, 375, 382, 382, 384, 385, 387, 403, 404, 405, 411, 435, 439, 452, 452, 464, 468, 471, 481, 489, 493, 511, 517, 526, 535, 537, 539, 541, 562, 593, 598, 601, 604, 606, 611, 612, 613, 616, 617, 635, 640, 642, 685, 691, 696, 701, 709, 711, 712, 719, 721, 723, 731, 738, 792, 855, 880, 887, 906, 994], "ζ = 1/4*": [74, 107, 163, 210, 241, 253, 256, 258, 262, 269, 279, 288, 311, 316, 319, 329, 336, 339, 344, 345, 357, 372, 384, 392, 393, 396, 398, 398, 399, 407, 412, 414, 414, 418, 423, 426, 437, 446, 446, 447, 455, 470, 474, 498, 503, 515, 519, 521, 525, 530, 535, 543, 549, 581, 587, 591, 596, 602, 607, 608, 615, 616, 618, 625, 628, 645, 668, 689, 693, 698, 698, 704, 711, 713, 720, 724, 753, 768, 784, 843, 894, 895, 923, 984], "ζ = 1/2": [148, 148, 207, 207, 246, 246, 261, 261, 264, 264, 290, 290, 308, 308, 310, 310, 330, 330, 349, 349, 366, 366, 391, 391, 408, 408, 414, 414, 419, 419, 421, 421, 436, 436, 441, 441, 450, 450, 457, 457, 464, 464, 468, 468, 479, 479, 515, 515, 522, 522, 537, 537, 565, 565, 581, 581, 591, 591, 610, 610, 614, 614, 616, 616, 633, 633, 666, 666, 693, 693, 696, 696, 715, 715, 715, 715, 773, 773, 812, 812, 904, 904, 957, 957]}, "(0, ζ, 0)": {"ζ = 0": [0, 0, 0, 228, 237, 244, 248, 248, 255, 265, 310, 313, 323, 325, 335, 337, 338, 341, 344, 348, 353, 356, 368, 371, 373, 375, 382, 382, 384, 385, 387, 403, 405, 407, 411, 435, 439, 452, 458, 463, 464, 468, 471, 481, 489, 517, 526, 528, 535, 537, 539, 543, 550, 562, 593, 598, 604, 606, 611, 612, 616, 617, 635, 640, 642, 659, 679, 685, 696, 701, 711, 712, 719, 721, 723, 726, 731, 767, 792, 880, 887, 895, 906, 926], "ζ = 1/4*": [75, 106, 161, 219, 247, 250, 250, 256, 267, 267, 282, 287, 309, 316, 328, 329, 338, 342, 347, 349, 356, 367, 374, 380, 381, 388, 396, 397, 404, 409, 410, 414, 415, 427, 434, 440, 441, 445, 448, 448, 458, 469, 473, 476, 496, 512, 516, 522, 528, 534, 548, 550, 553, 571, 576, 576, 598, 600, 609, 610, 613, 614, 617, 622, 659, 666, 666, 673, 677, 689, 694, 695, 718, 724, 730, 741, 755, 795, 808, 883, 885, 892, 901, 920], "ζ = 1/2": [153, 153, 205, 205, 244, 244, 259, 259, 269, 269, 300, 300, 305, 305, 307, 307, 346, 346, 351, 351, 357, 357, 376, 376, 405, 405, 407, 407, 413, 413, 425, 425, 427, 427, 436, 436, 446, 446, 470, 470, 473, 473, 481, 481, 491, 491, 509, 509, 527, 527, 549, 549, 556, 556, 581, 581, 586, 586, 601, 601, 608, 608, 612, 612, 647, 647, 665, 665, 682, 682, 686, 686, 720, 720, 743, 743, 786, 786, 855, 855, 891, 891, 906, 906]}, "(0, 0, ζ)": {"ζ = 0": [0, 0, 0, 228, 237, 243, 248, 248, 255, 265, 310, 313, 322, 325, 335, 337, 338, 341, 342, 344, 348, 353, 368, 373, 375, 376, 382, 382, 384, 385, 387, 403, 404, 405, 411, 439, 452, 452, 458, 461, 464, 471, 481, 489, 491, 493, 517, 528, 535, 537, 539, 543, 562, 573, 593, 598, 604, 606, 612, 613, 615, 616, 633, 635, 640, 659, 681, 691, 696, 697, 701, 712, 717, 719, 723, 726, 731, 767, 792, 819, 887, 906, 926, 954], "ζ = 1/4*": [75, 76, 101, 201, 203, 245, 246, 260, 263, 266, 290, 298, 321, 322, 322, 333, 335, 338, 343, 350, 350, 352, 366, 372, 374, 377, 386, 389, 392, 394, 402, 405, 406, 412, 414, 434, 449, 454, 458, 463, 471, 480, 482, 488, 496, 503, 524, 526, 531, 534, 539, 546, 569, 570, 576, 589, 597, 601, 610, 613, 614, 618, 621, 623, 650, 665, 668, 687, 692, 700, 700, 714, 716, 721, 728, 730, 737, 765, 802, 818, 890, 903, 930, 950], "ζ = 1/2": [144, 144, 146, 146, 198, 198, 248, 248, 266, 266, 281, 281, 313, 313, 334, 334, 342, 342, 348, 348, 357, 357, 360, 360, 367, 367, 396, 396, 402, 402, 405, 405, 419, 419, 420, 420, 454, 454, 460, 460, 477, 477, 483, 483, 516, 516, 527, 527, 533, 533, 545, 545, 561, 561, 583, 583, 591, 591, 601, 601, 612, 612, 618, 618, 658, 658, 675, 675, 696, 696, 704, 704, 725, 725, 728, 728, 756, 756, 814, 814, 897, 897, 940, 940]}}, "density_of_states": {"bin_width_cm-1": 50, "percent_of_modes": [0, 0, 1, 2, 4, 6, 9, 8, 14, 9, 8, 6, 9, 6, 7, 3, 2, 1, 4, 0]}, "mean_frequency_cm-1": 501, "mean_frequency_by_element_cm-1": {"Al": 432, "O": 513, "N": 673}, "debye_temperature_of_the_mean_frequency_K": 961, "widest_gap_cm-1": 0, "zero_point_energy_meV_per_atom": 93.2, "vibrational_free_energy_meV_per_atom": {"50 K": 93, "100 K": 93, "200 K": 90, "298 K": 82, "600 K": 27, "1000 K": -98}, "vibrational_entropy_J_per_K_mol_atoms": {"50 K": 0.1, "100 K": 0.9, "200 K": 5.2, "298 K": 10.4, "600 K": 23.9, "1000 K": 35.6}, "isochoric_heat_capacity_J_per_K_mol_atoms": {"50 K": 0.3, "100 K": 2.8, "200 K": 10.4, "298 K": 15.7, "600 K": 21.9, "1000 K": 23.8}, "isochoric_specific_heat_at_298_K_J_per_g_K": 0.77, "mean_on_site_force_constant_N_per_m": {"Al": 343, "O": 269, "N": 409}, "rms_displacement_along_one_axis_at_298_K_Å": {"Al": 0.055, "O": 0.059, "N": 0.056}, "rms_displacement_along_one_axis_at_0_K_Å": {"Al": 0.041, "O": 0.048, "N": 0.046}, "rms_displacement_by_axis_at_298_K_Å": {"Al": {"a": 0.054, "b": 0.055, "c": 0.055}, "O": {"a": 0.059, "b": 0.058, "c": 0.059}, "N": {"a": 0.054, "b": 0.057, "c": 0.056}}}, "ground_state": {"method": "r²SCAN", "program": "dft", "energy_above_hull_meV_per_atom": 54, "magnetic_order": "none"}, "notes_on_the_results": {"notes": ["The zone's boundary is listed only where a wave doubles the cell. The softest mode there has 59% of its kinetic energy on Al and 31% on O, and moves the atoms mostly along b.", "The spectrum has no gap wider than 6 cm⁻¹."]}, "run_times": {"this_property": ["r²SCAN single point, 29 runs (28 atoms, 32 k-points): 11 to 23 s each on 4 vCPUs (AMD EPYC), summing to 7.9 min.", "r²SCAN single point, 84 runs (56 atoms, 16 k-points): 10 to 17 s each on 16 vCPUs (AMD EPYC), summing to 18 min.", "r²SCAN DFPT permittivity and Born charges with their ground state (28 atoms, 36 k-points, further k-points of its own for the field's response): 13 s on 16 vCPUs (AMD EPYC).", "phonopy, phonon spectrum and thermal properties from given force constants (28 atoms): 6 s on 4 vCPUs (AMD EPYC).", "phonopy, phonon density of states from given force constants (28 atoms): 3 s on 4 vCPUs (AMD EPYC).", "phonopy, phonon dispersion from given force constants (28 atoms): 2 s on 4 vCPUs (AMD EPYC).", "Together these used 5.5 vCPU-hours."]}}